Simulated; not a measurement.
{"formula": "KAgO", "space_group": "I4/mmm", "property": "spin–orbit splittings at the band edges", "method": {"name": "r²SCAN with spin–orbit coupling", "program": "dft", "known_error": "In our tests on 11 semiconductors with no atom heavier than tellurium, r²SCAN's split-off energies were typically 5% under the measured ones (in Carrier and Wei, arXiv:cond-mat/0403409), while its gaps are usually too narrow, and its spin splittings have had only one test against measurement (Sakano et al., arXiv:1205.3005)."}, "notes": ["The bands, and so the gap, were made self-consistent with spin–orbit coupling, with no atom moved.", "The crystal has an inversion, which with time reversal keeps every level twofold, so no band's spins are split.", "Coordinates of k are in the reciprocal axes of the conventional cell.", "The remaining notes are on the crystal's structure and ground state.", "r²SCAN puts Cu's and Ag's filled d levels too high, so such a compound's gap is typically 0.8 to 1.5 eV too narrow, and can close."], "values": {"r²SCAN_gap_without_the_coupling_eV": 1.9, "r²SCAN_gap_with_the_coupling_eV": 1.9, "valence_top_at": "zone-boundary point k = (1, 0, 0)", "conduction_bottom_at": "Γ", "valence_spin_splitting_meV": 0, "valence_spin_splitting_coefficient_α_eV_Å": 0, "conduction_spin_splitting_meV": 0, "conduction_spin_splitting_coefficient_α_eV_Å": 0}, "structure": {"cell": {"a": 9.837, "c": 5.447}, "sites": [["K", "8i", 0.3213, 0, 0], ["Ag", "8h", 0.3513, 0.3513, 0], ["O", "8j", 0.2049, 0.5, 0]], "relaxed_in": "r²SCAN", "starting_structure": "a measured one from the Crystallography Open Database"}, "ground_state": {"method": "r²SCAN", "program": "dft", "energy_above_hull_meV_per_atom": 0, "magnetic_order": "none"}, "notes_on_the_results": {"notes": ["Without the coupling, neither edge is a threefold level that lies clear of the other bands, so no split-off energy is given."]}, "run_times": {"this_property": ["r²SCAN+SOC single point with band energies (12 atoms, 45 k-points, with a search for the band edges over many further k-points): 13 s on 16 vCPUs (AMD EPYC)."]}}